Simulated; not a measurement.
{"formula": "Ca2N", "space_group": "R-3m", "property": "the elastic constants, and the bulk, shear and Young's moduli", "method": {"name": "small strains, starting from the crystal as relaxed in SCAN", "program": "VASP 6.6.1", "run_in": "SCAN", "as_run": ["VASP strained the relaxed crystal, in SCAN."], "by_quantity": ["bulk modulus: SCAN, Hill's mean"], "in_general": "The cell is strained slightly along each independent direction, its atoms are relaxed, and the elastic constants are read from the stresses, in the ground state's own method and magnetic order. The moduli are Hill's means for a dense polycrystal at 0 K. They say how a perfect crystal gives at first, and nothing of when it yields or breaks. Our DFT code, VASP or ABINIT gives the forces and stresses, and our own scripts fit the constants to them. Outside our DFT code they also relax the atoms, and they correct VASP's stress for its cutoff."}, "notes": ["VASP strained the relaxed crystal, in SCAN."], "caution": "Some of these results are doubtful; see the notes after them.", "structure": {"cell": {"a": 3.583, "c": 19.222}, "sites": [["Ca", "6c", 0, 0, 0.2687], ["N", "3a", 0, 0, 0]], "relaxed_in": "SCAN", "starting_structure": "a measured one from the Crystallography Open Database"}, "values": {"bulk_modulus_in_GPa": 37, "shear_modulus_in_GPa": 16, "Young's_modulus_in_GPa": 42}, "notes_on_the_results": {"notes": ["Elastic constants in GPa (atoms relaxed under strains of about 2%, x along a and y in the plane of a and b): C₁₁ = 109, C₁₂ = 29.7, C₁₃ = 5.5, C₃₃ = 56.7, C₄₄ = 3.5, C₁₄ = −1.3.", "A polycrystal, by Hill's mean: bulk modulus 36.7 GPa, shear modulus 16.2 GPa, Young's modulus 42.4 GPa, Poisson's ratio 0.31. The crystal is so anisotropic that the mean is only a rough guide, since Reuss's and Voigt's bounds put the shear modulus between 7.6 and 24.9 GPa."]}, "run_times": {"this_calculation": ["The learned potential PET-OMat, finite-difference Hessian to precondition DFT's relaxation, 4 runs (3 atoms): 11 to 14 s each on 4 vCPUs (AMD EPYC), summing to 51 s.", "VASP, SCAN relaxation in a fixed cell for the elastic constants, 4 runs (3 atoms, 21×21×21 k-mesh): from 20 min (3 steps) to 38 min (4 steps) on 32 vCPUs, summing to 2.0 h.", "Together these used 63 vCPU-hours."]}}